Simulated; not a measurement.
{"formula": "Sc7Ga2Te2", "space_group": "Imm2", "property": "vacancy", "of": {"defect": "Ga vacancy", "charge": 0}, "method": {"name": "r²SCAN supercell, relaxed in a fixed cell", "program": "dft", "known_error": "In 25 pure metals the vacancy's energy was 0.3 eV from the measured one on average and up to 1.1 eV off; no alloy or metallic compound was checked, and of magnetic compounds only two oxides, whose O vacancies were 0.3 and 0.9 eV too high."}, "notes": ["It is in an antiferromagnetic supercell of 66 atoms that repeats every 10.2 Å.", "In the compound the chemical potential of Ga is at most its element's, and wherever it is lower, the vacancy costs less by as much.", "The values leave out spin–orbit coupling."], "caution": "The crystal's structure or ground state is in some doubt; see the notes after the results.", "values": {"formation_energy_with_its_atom_put_in_its_element_eV": 2.65, "the_same_with_no_atom_moved_eV": 3.06, "element_as": "α-Ga (space group Cmce)", "change_of_net_moment_muB": 0.6}, "structure": {"cell": {"a": 4.068, "b": 13.849, "c": 8.897}, "sites": [["Sc", "2a", 0, 0, 0], ["Sc", "4d", 0, 0.1316, 0.4001], ["Sc", "4d", 0, 0.315, 0.6136], ["Sc", "4d", 0, 0.3531, 0.2472], ["Ga", "4d", 0, 0.2314, 0.9227], ["Te", "2a", 0, 0, 0.6576], ["Te", "2b", 0, 0.5, 0.7593]], "relaxed_in": "r²SCAN", "starting_structure": "a calculated one from the Alexandria database"}, "ground_state": {"method": "r²SCAN", "program": "dft", "energy_above_hull_meV_per_atom": 18, "magnetic_order": "antiferromagnetic"}, "notes_on_the_results": {"notes": ["A magnetic order or a slight distortion makes its Ga atoms unlike, and this is the cheapest that was calculated.", "Relaxing moves the nearest atoms: 7 Sc by between 0.37 Å inwards and 0.04 Å outwards. The only distance that shortens by 0.4 Å or more, to under 3.6 Å, is Sc–Sc, from 4.07 to 3.30 Å.", "A learned potential (PET-OMat) gave DFT its first guesses, and found no other low minimum by pushing the atoms around this vacancy. From the undistorted crystal, DFT reached the same energy. Also relaxed: another Ga from its first guess, 0.01 eV higher (its largest move is Sc's 0.42 Å and its shortest new contact is Sc–Sc at 3.28 Å); another Ga from the undistorted crystal, 0.07 eV higher (its largest move is Sc's 0.42 Å and its shortest new contact is Sc–Sc at 3.29 Å).", "The remaining notes are on the crystal's structure and ground state.", "DFT often gives a metal weak moments that the real one lacks, so this one's may not be real."]}, "run_times": {"this_property": ["The learned potential PET-OMat, relaxations of a supercell with a vacancy (65 atoms, 2 defect positions): 53 s on 16 vCPUs (AMD EPYC).", "r²SCAN relaxation in a fixed cell, 5 runs (15 k-points, spin-polarised): from 6.5 min (65 atoms, 5 steps) to 17 min (65 atoms, 6 steps) on 16 vCPUs, summing to 46 min.", "r²SCAN single point, 7 runs (spin-polarised): from 52 s (22 atoms, 45 k-points) to 23 min (65 atoms, 120 k-points) on 16 vCPUs (AMD EPYC), summing to 88 min.", "Together these used 36 vCPU-hours.", "Its runs, timed or not, include those on the perfect crystal, but not any shared ones behind its element's energy."]}}